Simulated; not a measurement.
{"formula": "Fe3Cr2Sb(PO4)6", "space_group": "P1", "property": "effective masses", "method": {"name": "r²SCAN+U without spin–orbit coupling or phonons, as the bare bands' conductivity masses, averaged over each edge's carriers at 300 K", "program": "The DFT code and BoltzTraP2 26.3.1"}, "notes": ["A carrier's mass is the harmonic mean over directions.", "The distance to the next band is the least at one k-point, among the states within 0.1 eV of the edge.", "A density-of-states mass is that of one band with both spins which would hold as many carriers.", "The moments are held in their order, which a real crystal may have lost at 300 K. Another order, even of nearly the same energy, can halve or double a heavy mass.", "Values are capped at 50 mₑ. A heavier mass is only rough, and the interpolation's noise can make it far too light.", "These masses can depend strongly on the U, and with the same U two codes differed by a quarter in one of our tests. Real carriers in such a crystal may hop as small polarons, which are left out.", "Coordinates of k are in the reciprocal axes of the conventional cell.", "The remaining notes are on the crystal's structure and ground state.", "In our tests on oxides, the gap in r²SCAN with a U missed measured ones by 0.5 eV on average, and was about as often too wide as too narrow.", "r²SCAN+U can choose the wrong magnetic order, or give one to a crystal that really has none.", "With a U, an order of the d orbitals can distort a crystal far more than it really does."], "caution": "Some of these results are doubtful; see the notes after them.", "structure": {"cell": {"a": 8.466, "b": 8.482, "c": 8.594, "alpha": 91.69, "beta": 118.26, "gamma": 119.34}, "sites": [["Fe", "1a", 0, 0, 0], ["Fe", "1a", 0.0039, 0.4998, 0.5036], ["Fe", "1a", 0.585, 0.2127, 0.7972], ["Cr", "1a", 0.2854, 0.8624, 0.1448], ["Cr", "1a", 0.2937, 0.3571, 0.649], ["Sb", "1a", 0.5815, 0.7134, 0.2933], ["P", "1a", 0.0885, 0.3968, 0.8988], ["P", "1a", 0.0885, 0.9092, 0.6869], ["P", "1a", 0.5017, 0.3098, 0.4028], ["P", "1a", 0.5043, 0.8045, 0.616], ["P", "1a", 0.7826, 0.1067, 0.1861], ["P", "1a", 0.806, 0.6055, 0.1088], ["O", "1a", 0.1061, 0.7498, 0.6369], ["O", "1a", 0.107, 0.9185, 0.8724], ["O", "1a", 0.1185, 0.2468, 0.9691], ["O", "1a", 0.1284, 0.4163, 0.7414], ["O", "1a", 0.2628, 0.1075, 0.704], ["O", "1a", 0.2721, 0.6, 0.0686], ["O", "1a", 0.3216, 0.6059, 0.5902], ["O", "1a", 0.3267, 0.1188, 0.236], ["O", "1a", 0.4616, 0.3024, 0.5598], ["O", "1a", 0.4723, 0.7872, 0.4176], ["O", "1a", 0.4776, 0.4704, 0.3349], ["O", "1a", 0.483, 0.9663, 0.6505], ["O", "1a", 0.6009, 0.9387, 0.2105], ["O", "1a", 0.6287, 0.4475, 0.9179], ["O", "1a", 0.6505, 0.1552, 0.0307], ["O", "1a", 0.6784, 0.6722, 0.1436], ["O", "1a", 0.7193, 0.84, 0.763], ["O", "1a", 0.7237, 0.3559, 0.4707], ["O", "1a", 0.8689, 0.8743, 0.5258], ["O", "1a", 0.8763, 0.367, 0.8453], ["O", "1a", 0.8914, 0.0333, 0.1409], ["O", "1a", 0.9153, 0.5463, 0.2662], ["O", "1a", 0.9546, 0.2638, 0.3782], ["O", "1a", 0.985, 0.7729, 0.0955]], "relaxed_in": "r²SCAN+U (U = 2.5 eV on Fe and 1 eV on Cr)", "starting_structure": "a calculated one from the Materials Project"}, "values": {"electron_mass_mₑ": "over 50", "electron_masses_by_direction_mₑ": {"at 9° from [101]": "over 50", "at 8° from [110]": "over 50", "at 8° from [011]": "over 50"}, "electron_density_of_states_mass_mₑ": 13, "effective_density_of_conduction_states_at_300_K_per_cm3": 1.2e+21, "conduction_bottom_at": "zone-boundary point k = (0, 0.5, 0)", "distance_to_the_next_conduction_band_of_its_spin_eV": 0.07, "distance_to_the_conduction_bottom_of_the_other_spin_eV": 0.16, "hole_mass_mₑ": 9.1, "hole_masses_by_direction_mₑ": {"at 6° from [101]": 3.5, "at 14° from [10−1]": 33, "at 13° from the normal to the ac plane": "over 50"}, "hole_density_of_states_mass_mₑ": 5.4, "effective_density_of_valence_states_at_300_K_per_cm3": 3.2e+20, "valence_top_at": "Γ", "distance_to_the_next_valence_band_of_its_spin_eV": 1.14, "distance_to_the_valence_top_of_the_other_spin_eV": 0.43}, "ground_state": {"method": "r²SCAN+U", "program": "dft", "energy_above_hull_meV_per_atom": 91, "magnetic_order": "ferrimagnetic"}, "notes_on_the_results": {"notes": ["Electrons, whose edge lies at the zone-boundary point k = (0, 0.5, 0): 75 mₑ at 9° from [101], 110 at 8° from [110] and 370 at 8° from [011], with a harmonic mean of 120. Their density-of-states mass, that of one band with both spins which would hold as many carriers as all their valleys do, is 13.4 mₑ. At the edge's own wavevector, the next band of its spin lies 0.12 eV higher. Among the states within 0.1 eV of the edge, that vertical distance falls to about 0.07 eV. The other spin's edge lies about 0.16 eV higher.", "Holes, whose edge lies at Γ: 3.52 mₑ at 6° from [101], 32.6 at 14° from [10−1] and 76 at 13° from the normal to the ac plane, with a harmonic mean of 9.14. Their density-of-states mass, that of one band with both spins which would hold as many carriers as all their valleys do, is 5.40 mₑ. At the edge's own wavevector, the next band of its spin lies 1.24 eV lower. Among the states within 0.1 eV of the edge, that vertical distance falls to about 1.14 eV. The other spin's edge lies about 0.43 eV lower.", "HSE06 puts the conduction bottom at Γ, so the electrons' masses may differ from these.", "The gap of these bands, 0.52 eV, is well under HSE06's, 1.75, but HSE06 can overstate the gaps of such compounds, so either may be the nearer.", "The real crystal may be a metal, without these band edges.", "The remaining notes are on the crystal's structure and ground state.", "The crystal's relaxation began in space group R3 with 36 atoms in the primitive cell, and didn't keep that symmetry."], "on_the_method": {"known_error": "We have no test on magnets or on bands as narrow as its electrons' and holes', whose masses depend strongly on the functional and the U, and whose real carriers often hop as small polarons."}}, "run_times": {"this_property": ["r²SCAN+U single point with band energies, 5 runs (36 atoms, 120 k-points, spin-polarised): from 3.3 min (bands at 1 k-point) to 11 min (bands at 320 k-points) on 16 vCPUs (Intel Xeon), summing to 33 min.", "BoltzTraP2, band interpolation and Boltzmann transport (36 atoms, 11 bands, 307 irreducible k-points): 4 s on 4 vCPUs (AMD EPYC).", "Together these used 8.9 vCPU-hours."]}}